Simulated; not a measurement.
{"property": "XPS core-level shifts at a defect", "host": "monoclinic HfO₂", "formula": "HfO2", "space_group": "P2_1/c", "defect": "Mg on a site of Hf next to Nb on a site of Hf", "symbol": "Mg_Hf–Nb_Hf(-1)", "charge": -1, "series": ["Core-level shifts of Mg in monoclinic HfO₂", "Core-level shifts of Nb in monoclinic HfO₂", "Core-level shifts of the host's atoms around a guest on a site of Hf next to Nb on a site of Hf in monoclinic HfO₂"], "method": "Every value is calculated by DFT, and not measured, in the plane-wave PAW program VASP 6.6.1. The cell has 144 sites, on a lattice from r²SCAN in our DFT code, with one mean-value k-point, a cutoff of 410 eV and the PAW files Hf_sv_GW, Mg_GW, Nb_sv and O. The start is the lowest state of this charge in an earlier search of many sites, shapes and spins, in r²SCAN and HSE06. Its relaxation is in the meta-GGA r²SCAN, as a closed shell. That state's bonds, charges and core levels are used to choose at most three atoms, within 5.5 Å of the defect. On that structure, r²SCAN, the screened hybrid HSE06 and the GGA PBEsol give each one's binding energy as the difference of two total energies (ΔSCF), without and with a whole core hole. Its electron leaves the cell, the valence electrons relax, and the atoms and the other core electrons are held. The hole has no spin, and there is no spin–orbit coupling. Such an energy holds a constant of the PAW file, so only its shift is given, from a reference in the same supercell. Our own code aligns each cell with the perfect one by its far atoms' core levels, and takes out the potential of a charged defect's images, as Kumagai and Oba's point charges (Phys. Rev. B 89, 195205) in the crystal's calculated static permittivity. Bader charges are from critic2, with the smooth valence density summed in the whole density's basins, so they can differ from all-electron ones. The warm-ups start from neutral atoms' density, which in a charged cell draws a harmless warning from VASP's mixer (BRMIX).", "definitions": "A positive shift is to a higher binding energy. It's that between two peaks of one sample, with one Fermi level, in the limit of few defects. A defect that moves the Fermi level also moves all the peaks together, which isn't counted. A charged defect's own potential is counted, with no screening by free carriers or by a nearby defect of the other sign. The initial-state part is from the Kohn–Sham core level in the ground state, and the screening part is the rest, which is negative where the electrons screen the hole better than at the reference. The final state is the one that an SCF with a closed shell reached, and there are no satellites, widths or intensities. Few atoms lie beside a dilute defect, so a shift doesn't show that its peak could be seen. A small v is a vacancy.", "lab_check": "This method missed its lab check, whose mark was a mean miss of 25%. On 36 shifts of a host's atom with one or two known bonds changed, r²SCAN's mean miss was 0.63 eV, or 56% of the measured shifts' mean size (59% in HSE06 and 52% in PBEsol). Of the 34 that were measured at 0.3 eV or more, it gave 33 the right sign and 1 almost no shift, but it gave the smaller shift of Si–H in silicon the wrong sign. All are lines of O, C, Si, Ge or As, so no metal's line was checked, and none was measured at a lone defect in a bulk crystal. They are of the same bond at a surface, at an interface or in a film, where its strain, screening and charge differ. Our shift was too large in 13 of the 14 where our defect was charged (mostly O–H), and too small in 15 of the 22 where it was neutral. On 6 shifts between two forms of a guest, mostly in heavily doped or implanted samples, r²SCAN's mean miss was 2.55 eV (89%), with every sign right. Most of that miss is from two shifts in SiO₂ between forms of opposite charge, which it made about 2.5 times too large.", "known_error": "In our tests in r²SCAN, a cell about twice as large moved 35 shifts at 16 charged defects by a mean 0.02 eV (1.5% of their mean size) and at most 0.08, and 12 shifts at 6 neutral ones by a mean 0.04 eV (6%) and at most 0.15, at a deep defect in silicon. A cutoff of 600 eV with harder PAW files for the light elements moved 20 shifts by a mean 0.01 eV (0.7%). Like atoms' core levels in the perfect cells differ by up to 0.04 eV, and mostly by under 0.01, so a shift of under 0.1 eV means little. Searching 61 defects again, with three times the random moves, found a lower state at 7 of their 183 stable charges (4%).", "notes": ["In our test on one pair of gas molecules, the frozen core of this PAW file for Mg made the Mg 2p shift 13% larger than all-electron ΔSCF's in PySCF."], "lines": [{"line": "Mg 2p", "atom": "Mg1", "which": "the defect's own Mg", "neighbours_in_r²SCAN": "7 O at 2.05 to 2.44 Å", "Bader_charge_in_r²SCAN_e": 1.71, "against": "the line of Mg_Hf(-2) in the same crystal", "shift_eV": {"r²SCAN": 0.38, "HSE06": 0.39, "PBEsol": 0.36}, "agreement_between_methods": "The three methods agree on the sign. They span 0.03 eV, or 8% of their mean size.", "parts_in_r²SCAN_eV": {"initial_state": 0.38, "screening": 0.0}, "alignment_and_images_included_in_r²SCAN_eV": 0.21, "reference_sites_in_r²SCAN": [{"neighbours": "7 O at 2.01 to 2.49 Å", "Bader_charge_e": 1.71}]}, {"line": "Nb 3d", "atom": "Nb2", "which": "the defect's own Nb", "neighbours_in_r²SCAN": "7 O at 1.87 to 2.27 Å", "Bader_charge_in_r²SCAN_e": 2.81, "against": "the line of Nb_Hf(+1) in the same crystal", "shift_eV": {"r²SCAN": -0.6, "HSE06": -0.62, "PBEsol": -0.59}, "agreement_between_methods": "The three methods agree on the sign. They span 0.03 eV, or 5% of their mean size.", "parts_in_r²SCAN_eV": {"initial_state": -0.65, "screening": 0.05}, "alignment_and_images_included_in_r²SCAN_eV": -0.46, "reference_sites_in_r²SCAN": [{"neighbours": "7 O at 1.93 to 2.24 Å", "Bader_charge_e": 2.83}]}, {"line": "O 1s", "atom": "O3", "which": "the O whose bonds the defect changes most, or one of several such, which is on or near a site of its own, 1.9 Å from the nearest part of the defect", "neighbours_in_r²SCAN": "1 Nb at 1.87 Å, 1 Hf at 2.08 Å and 1 Mg at 2.27 Å", "Bader_charge_in_r²SCAN_e": -1.2, "against": "the line of O on the same kind of site in the perfect crystal", "shift_eV": {"r²SCAN": -0.08, "HSE06": -0.08, "PBEsol": -0.1}, "shift_from_the_mean_line_of_all_its_sites_eV": {"r²SCAN": -0.32, "HSE06": -0.34, "PBEsol": -0.33}, "agreement_between_methods": "The three methods agree that it's within 0.1 eV of zero. They span 0.02 eV.", "parts_in_r²SCAN_eV": {"initial_state": 0.21, "screening": -0.29}, "alignment_and_images_included_in_r²SCAN_eV": -0.26, "reference_sites_in_r²SCAN": [{"share": 0.5, "neighbours": "4 Hf at 2.14 to 2.25 Å", "Bader_charge_e": -1.35, "shift_from_the_mean_eV": 0.24}, {"is_this_atom's": true, "share": 0.5, "neighbours": "3 Hf at 2.04 to 2.14 Å", "Bader_charge_e": -1.29, "shift_from_the_mean_eV": -0.24}]}], "structure_in_r²SCAN": {"shape": "One Mg lies on a 7-fold site of Hf, with 7 O at 2.05 to 2.44 Å. One Nb lies on a 7-fold site of Hf, with 7 O at 1.87 to 2.27 Å. Those two atoms are 3.19 Å apart.", "largest_force_eV_per_Å": 0.03, "triplet_above_the_closed_shell_at_this_structure_and_k_point_eV": 3.81, "nearest_and_most_shifted_atoms": {"columns": "atom, x, y and z (Å from the defect's middle), Bader charge (e), and initial-state shift (eV; Hf 4f, Mg 2p, Nb 3d and O 1s) from its own site in the perfect crystal, or for one of the defect's own atoms from its reference", "rows": ["Mg1 -1.166 0.202 -1.068 +1.71 +0.38", "Nb2 1.166 -0.202 1.068 +2.81 -0.65", "O3 -0.342 0.893 0.933 -1.20 +0.21", "O4 0.094 -1.650 1.789 -1.23 +0.45", "O5 0.576 -0.810 -0.715 -1.25 -0.14", "O6 -0.061 1.773 -1.796 -1.32 -0.79", "O7 1.897 1.256 2.462 -1.33 -0.02", "O8 -1.871 -1.214 -2.524 -1.38 -0.66", "O9 2.830 -1.270 0.154 -1.33 -0.08", "O10 -2.737 1.377 -0.057 -1.38 -0.59", "O11 2.356 -1.204 2.705 -1.33 +0.00", "O12 -2.306 -1.337 0.134 -1.35 -0.49", "O13 2.327 1.354 -0.100 -1.34 -0.16", "O14 -2.434 1.369 -2.794 -1.35 -0.72", "Hf15 -3.386 -2.292 -1.517 +2.65 -0.26", "Hf16 1.687 -2.322 -1.503 +2.64 -0.16", "Hf17 -0.786 2.377 -3.649 +2.64 -0.37", "Hf18 1.620 2.810 -1.528 +2.63 -0.32"]}, "references": {"Mg_Hf(-2)": "One Mg lies on a 7-fold site of Hf, with 7 O at 2.01 to 2.49 Å.", "Nb_Hf(+1)": "One Nb lies on a 7-fold site of Hf, with 7 O at 1.93 to 2.24 Å."}, "primitive_cell_Å": ["5.1136 0.0000 -0.0068", "0.0000 5.1816 0.0000", "-0.8647 0.0000 5.2237"], "supercell_matrix": [[-1, 2, -1], [1, 2, 1], [2, -1, -1]], "nearest_image_Å": 12.4}, "run_times": ["r²SCAN relaxation in VASP, with core levels and a triplet's single point, 3 runs (144 atoms): 708 to 909 s each on 16 vCPUs (AMD EPYC, Intel Xeon).", "r²SCAN relaxation of the perfect cell in VASP, with core levels and Bader charges (144 atoms): 341 s on 16 vCPUs (AMD EPYC).", "r²SCAN single point in VASP, and its Bader charges in critic2, 4 runs (144 atoms): 223 to 684 s each on 16 vCPUs (AMD EPYC, Intel Xeon).", "r²SCAN single points without a core hole and with each, in VASP, from a semilocal warm-up, 4 runs (144 atoms): 500 to 1,541 s each on 16 vCPUs (AMD EPYC, Intel Xeon).", "HSE06 single point without a core hole, in VASP, from a semilocal warm-up, 4 runs (144 atoms): 1,096 to 2,160 s each on 16 vCPUs (AMD EPYC, Intel Xeon).", "HSE06 single point with a core hole, in VASP, from a semilocal warm-up, 7 runs (144 atoms): 1,254 to 2,068 s each on 16 vCPUs (AMD EPYC, Intel Xeon).", "PBEsol single points without a core hole and with each, in VASP, from a semilocal warm-up, 4 runs (144 atoms): 219 to 815 s each on 16 vCPUs (AMD EPYC).", "PBEsol single point without a core hole, in VASP, from a semilocal warm-up (144 atoms): 222 s on 16 vCPUs (AMD EPYC)."]}